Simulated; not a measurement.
{"formula": "GaAl3Sb4", "space_group": "P-43m", "property": "point defect", "of": {"defect": "Sb on Al's site"}, "method": {"name": "r²SCAN+rVV10 supercell at one k-point, searched from several starting structures in PBEsol, corrected for its size, and set against HSE06's band edges", "program": "VASP 6.6.1, with our DFT code for the band edges and the permittivity, and pydefect 0.10.1 for the correction", "known_error": "This sort of defect wasn't checked systematically, but donors' levels deeper than 0.1 eV were 0.4 eV from measured ones on average, and anion vacancies' 0.6 eV; formation energies were 0.5 eV off for Schottky and Frenkel pairs, nearly all in halides, and a like calculation of neutral oxygen vacancies was 0.8 eV off."}, "notes": ["Charges from +2 to −2 were calculated, in a supercell of 48 atoms whose images lie 10.6 Å apart. There, at one mean-value k-point, away from Γ, VASP relaxed 16 defect structures with PBEsol, and then, with r²SCAN+rVV10, the best at each charge that the defect held. A relaxation stops, often at its first step in the second functional, once it is predicted to gain under 4 meV more in the first or 8 meV in the second, and that gain is counted. One that runs out of steps may have up to 50 meV left. The size correction (after Kumagai and Oba) uses a static permittivity of 12.5.", "Only the nearest neighbours are listed, so longer bonds may be left out.", "The remaining notes are on the crystal's structure and ground state.", "Without spin–orbit coupling, a narrow gap in r²SCAN+rVV10 of a compound of Sb, Te, Hg or Tl can be too wide as well as too narrow.", "With spin–orbit coupling a gap in r²SCAN+rVV10 is usually too narrow, so it needn't be nearer the real one than the gap without."], "caution": "Some of these results are doubtful; see the notes after them.", "values": {"host_band_gap_eV": 1.12, "stable_charges": [2, 1, 0], "transition_levels": [{"charges": "+2/+1", "above_valence_band_eV": 0.48, "below_conduction_band_eV": 0.65}, {"charges": "+1/0", "above_valence_band_eV": 0.85, "below_conduction_band_eV": 0.27}], "formation_energy_with_fermi_level_at_valence_band_top_eV": {"+2": 0.36, "+1": 0.83, "0": 1.69, "-1": 3.18}, "formation_energy_with_fermi_level_in_mid_gap_eV": 1.39, "growth_for_these_energies": {"favours_the_defect": "most", "chemical_potentials_from_elements_at_0_K_eV": {"Sb": 0.0, "Al": -0.47}, "in_equilibrium_with": ["elemental Sb", "solid GaSb from the Materials Project"]}, "opposite_growth": {"chemical_potentials_from_elements_at_0_K_eV": {"Sb": -0.41, "Al": -0.06}, "in_equilibrium_with": ["elemental Ga", "solid AlSb from the Materials Project"], "adds_to_formation_energy_eV": 0.83}, "unpaired_electrons": {"+2": 0, "+1": 1, "0": 0}, "capture_of_a_carrier": {"charge_before": 2, "captures": "electron", "zero_phonon_line_eV": 0.65, "relaxation_energy_eV": 0.09, "mean_phonon_energy_meV": null, "huang_rhys_factor": null, "classical_barrier_to_nonradiative_capture_eV": null, "emission_peak_if_radiative_eV": 0.56, "emission_width_at_300_K_eV": 0.16}}, "structure": {"cell": {"a": 6.146}, "sites": [["Ga", "1a", 0, 0, 0], ["Al", "3c", 0, 0.5, 0.5], ["Sb", "4e", 0.2494, 0.2494, 0.2494]], "relaxed_in": "r²SCAN+rVV10", "starting_structure": "an ordered model of a disordered alloy, made by putting other elements into a structure from the Materials Project or the Crystallography Open Database and relaxing it with the learned potential PET-OMat"}, "ground_state": {"method": "r²SCAN+rVV10", "program": "our DFT code", "energy_above_hull_meV_per_atom": 2, "magnetic_order": "none"}, "notes_on_the_results": {"notes": ["Aligned by the mean electrostatic potential, HSE06's valence-band top lies 0.19 eV below r²SCAN+rVV10's, and its conduction-band bottom 0.18 eV above r²SCAN+rVV10's, whose gap is 0.75 eV with the supercell's settings. These values leave out spin–orbit coupling, which narrows the ground state's gap by 0.21 eV. Unless it is said below, a deep level stays put while those edges move, so its depth changes by that edge's shift.", "No negative state was found to be stable in the gap (though the crossing (0/−1) lies only 0.37 eV inside the conduction band).", "At a charge of +2, it has 4 Sb at 2.84 Å, where Al had 4 Sb at 2.66 Å. At a charge of +1, with one unpaired electron and 78% of the atoms' spin on five Sb, it has 4 Sb at 2.88 Å, where Al had 4 Sb at 2.66 Å. At a charge of 0, it has 4 Sb at 2.93 Å, where Al had 4 Sb at 2.66 Å.", "These energies put the crystal 2 meV per atom above its competing phases of other formulas, which is within the functional's error, so it is taken as level with them, which narrows the chemical potentials' range or fixes them.", "At a charge of +2 the defect can capture an electron from the conduction-band bottom, which frees 0.65 eV. The atoms then move, by 1.5 amu^½ Å in mass-weighted distance, and give 0.09 eV to phonons, so the emission peaks at 0.56 eV. They relax too little within the cell for the phonons' energy to be told from noise, but by a classical estimate the band is 0.16 eV wide at half its height at 300 K. As it came, that energy is 23 meV, for a Huang–Rhys factor of 3.8, which is only for information. The two states' parabolas cross 0.89 eV up, which is the classical barrier to capture without light. Any error in HSE06's gap passes into these energies. With so little relaxation the barrier can't be told from noise either. In our tests in GaN, this method's emission peaks were 0.15 to 0.9 eV too low.", "With the Fermi level at the valence-band top, the formation energy is 5.08 eV at a charge of −2. By these runs that charge is never stable, and in a larger cell the defect may not keep it."]}, "run_times": {"this_property": ["Our DFT code, r²SCAN single point, 2 runs (8 atoms): 5 s (54 k-points) and 8 s (256 k-points) on 4 vCPUs (AMD EPYC).", "Our DFT code, r²SCAN single point with band energies, 3 runs (8 atoms, 5×5×5 k-mesh): from 6 s (bands at 4 k-points) to 11 s (bands at 36 k-points) on 4 vCPUs (AMD EPYC), summing to 23 s.", "Our DFT code, HSE06 single point (8 atoms, 54 k-points): 17 s on 16 vCPUs (AMD EPYC).", "Our DFT code, r²SCAN DFPT Γ-point phonons, permittivity and Born charges with their ground state (8 atoms, 5×5×5 k-mesh, 7×7×7 k-mesh for the density and further k-points of its own for the field's response): 27 s on 16 vCPUs (AMD EPYC).", "pydefect, finite-size charge corrections, 17 runs: 2 to 3 s each on 4 vCPUs (AMD EPYC), summing to 40 s.", "Its runs, timed or not, include those on the perfect crystal, and any on an element, but not those behind its hull of competing phases."]}}